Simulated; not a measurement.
{"film": "amorphous In–Ga–Zn oxide (In:Ga:Zn = 3:2:1)", "defect": "one added H", "method": "Plane-wave PAW DFT in VASP 6.6.1, with the potentials In_d, Ga_d_GW, Zn, O and H, at 450 eV, in a periodic amorphous cell of about 72 metal atoms, made self-consistent at the one k-point (¼, ¼, ¼). Each run begins with a rough one in PBEsol, which in a charged cell gives a BRMIX warning, as it starts from neutral atoms. Every run is a single point at a structure that r²SCAN relaxed in our DFT code, in a cell that a learned potential had quenched. A defect's structure is a minimum from a search about one site. It needn't be the lowest there, nor its charge the stable one. The cell has one defect for about 100 O, and a uniform background cancels any charge. Its O are matched to the perfect film's by the least movement, which also names any vacant site, and a distance from the defect is from the nearest of that site and its H. r²SCAN and LAK are meta-GGAs, and HSE06 is a screened hybrid. A shift is a core electron's binding energy, as XPS sees it, less its element's mean in the perfect cell. An initial-state shift has no hole, and is that of the depth of r²SCAN's 1s level, for the metals too. A shift with the hole comes from the cost in total energy of taking an electron from one atom's O 1s, In 3d, Ga 2p or Zn 2p shell and out of the cell, while the valence electrons relax, without spin, and the atoms and the other core electrons are held. That cost less the 1s level's depth is set against its mean over eight O, or two atoms of that metal, drawn at random from the perfect cell, and the difference is added to the initial-state shift. A defect's cell is aligned with the perfect one on the levels of the half of the atoms that lie furthest from the defect. The atoms described are any hydroxyl's O, the nearest metal to any H on metal and, where electrons are trapped, the nearby metal or pair of metals whose spheres gain most s electrons in r²SCAN. Beside an H, those must also match the metals that hold the electrons in our DFT code. If that leaves no O or no metal, the most changed one is added, which is that within 4 Å whose 1s level the defect moves most, up or down. In, Ga and Zn count as bonded to O within 2.65, 2.35 and 2.5 Å, and to H within 2.45, 2.2 and 2.25, and H to O within 1.3.", "film's_making": "The film is modelled by 8 cubic, periodic and stoichiometric cells of 174 atoms, with no surface and no hydrogen of their own. A learned potential cooled each from a melt, at 10 K/ps from 1,900 to 700 K, at no pressure. r²SCAN relaxed the cells to zero pressure, though a cube keeps a shear stress of about 1 GPa, and aged them: it put a vacancy (neutral, and +2) or a proton at each O, or a hydride beside each metal atom, relaxed, undid that and relaxed again, and kept any form that was over 0.04 eV lower with no O–O or metal–metal bond. A wider search can still find lower ones. A sputtered or ALD film isn't made so, and its structure may differ.", "known_errors": "An initial-state shift can have the wrong sign beside a defect: in our first 450 or so defects, r²SCAN's hole added 0.4 to 1.0 eV at a hydroxyl, and took 0.3 to 1.0 eV from a metal with trapped electrons, 0.2 ± 0.1 from a hydride's metal and 0.1 ± 0.2 from an O beside a vacancy. Beside a charged defect that was alone, with no free carriers, the shifts would be roughly 0.2 eV higher for each positive charge and lower for each negative one, which can be 100% of them, and that isn't added. The few drawn atoms leave the zero of the shifts with a hole unsure by about 0.04 eV, or 8% of a shift of 0.5 eV. In five defects' cells, a cutoff of 600 eV or four k-points moved r²SCAN's shifts by at most 0.01 eV, or 2% of their mean size. Between gases, such shifts were within about 5% of those of PySCF with all electrons, though each metal had only two or three gases. No larger cell was tried, and no second code has repeated a film.", "lab_check": "Against hydroxyls' measured O 1s shifts in eight crystalline hydroxides and oxyhydroxides, r²SCAN's were 14% (0.16 eV) off on average, mostly too small, which passes our bar of 25%. LAK's and HSE06's were 12% off. In amorphous InGaZnO₄, ZnGa₂O₄ and ZnAl₂O₄, seven separations of O 1s from a metal's line, less the same in that metal's own oxide, were 92% (0.23 eV) off in r²SCAN, which misses that bar, though the sources themselves scatter by 0.1 to 0.3 eV. The shifts of metal–metal bonds in GaSe and InSe had the right sign and were 33% too small, but are too few for a test. No shift at a vacancy or a hydride was checked.", "series": "XPS shifts: added H atoms in amorphous In–Ga–Zn oxide (In:Ga:Zn = 3:2:1)", "cell": {"name": "cell 8, site 107", "atoms_with_no_defect": "In36 Ga24 Zn12 O102", "side_Å": 13.08, "film's_density_g/cm³": 6.15}, "charge": "−1", "hydrogen_is": "a hydroxyl", "atoms_within_4_Å_of_the_defect_or_described_below,_by_their_numbers_in_this_cell,_xyz_in_Å": "H 174: 0.00 0.00 0.00; O 104: 0.08 0.51 0.81; O 89: -1.64 -0.69 -1.29; O 131: 1.09 1.28 -1.52; Zn 64: 1.71 1.64 0.45; O 87: 0.69 -2.29 -0.89; Zn 65: -0.41 -0.60 2.51; O 107: -1.78 -1.62 1.22; Ga 54: -1.23 -2.41 -0.39; In 17: -2.70 0.10 0.44; In 33: 1.52 -0.55 -2.53; Zn 70: -1.14 2.57 1.09; O 154: 1.14 -1.86 2.21; O 145: -2.37 1.96 -0.48; In 27: -0.78 2.31 -1.95; O 117: -2.04 1.08 2.23; Ga 57: 1.78 -2.61 0.66; O 149: 0.73 2.98 1.72; O 120: -0.24 -0.21 -3.70; Ga 41: -2.28 -0.25 -2.98; O 73: 3.35 1.24 1.40; O 105: 0.44 0.66 3.91; In 31: 4.39 -0.71 -2.59", "about_this_form": ["Its H is bonded as at charge +1, and metals nearby trap the two further electrons. Except in Ga-rich films with no In, such forms nearly always lie over their site's form at +1 in HSE06, even with the Fermi level at the conduction edge.", "The film doesn't go back once this defect is undone, so its changes include a lasting rearrangement."], "atoms": [{"line": "O 1s of atom 104", "is": "a hydroxyl's O", "neighbours_(and_how_many_O_each_metal_has)": "Zn at 2.01 Å (5 O), Zn at 2.09 Å (6 O), Zn at 2.40 Å (6 O); H at 0.965 Å", "from_the_defect_Å": 0.97, "in_the_perfect_film": "Zn at 1.93 Å (4 O), In at 2.09 Å (5 O), In at 2.14 Å (6 O)", "moved_from_there_Å": 1.66, "initial-state_shift_in_r²SCAN_eV": 0.02, "of_which_the_change_from_the_perfect_film_eV": 0.1, "shift_with_the_hole_eV": {"r²SCAN": 0.64, "LAK": 0.74, "HSE06": 0.58}}, {"line": "In 3d of atom 33", "is": "a metal with a share of the trapped electrons", "neighbours": "O at 2.13, 2.14, 2.37 and 2.54 Å; nearest metal In at 2.88 Å", "from_the_defect_Å": 3.0, "in_the_perfect_film": "O at 2.06, 2.08, 2.09, 2.17 and 2.47 Å; nearest metal Ga at 3.27 Å", "moved_from_there_Å": 0.98, "s_electrons_gained_in_r²SCAN": 0.16, "initial-state_shift_in_r²SCAN_eV": 0.66, "of_which_the_change_from_the_perfect_film_eV": 0.31, "shift_with_the_hole_eV": {"r²SCAN": 0.09, "LAK": 0.09, "HSE06": 0.1}}, {"line": "In 3d of atom 31", "is": "a metal with a share of the trapped electrons", "neighbours": "O at 2.11, 2.18, 2.21 and 2.37 Å; nearest metal In at 2.88 Å", "from_the_defect_Å": 5.15, "in_the_perfect_film": "O at 2.06, 2.11, 2.18, 2.22 and 2.27 Å; nearest metal In at 3.10 Å", "moved_from_there_Å": 0.18, "s_electrons_gained_in_r²SCAN": 0.09, "initial-state_shift_in_r²SCAN_eV": 0.43, "of_which_the_change_from_the_perfect_film_eV": 0.14, "shift_with_the_hole_eV": {"r²SCAN": -0.09, "LAK": -0.13, "HSE06": -0.1}}], "other_atoms_within_4_Å": {"columns": "the atom (and its neighbours), its distance from the defect in Å, its initial-state shift in r²SCAN, and the change in that from the perfect film, in eV", "rows": ["O 89 (InGa2, was In2Ga2) 2.20 -0.08 -0.32", "O 131 (In3Zn, was In3) 2.27 0.07 0.16", "Zn 64 (5 O, was 4 O) 2.41 -0.34 -0.42", "O 87 (In2Ga2) 2.55 0.90 -0.46", "Zn 65 (6 O, was 5 O) 2.61 -0.69 -0.60", "O 107 (InGaZn2) 2.70 -0.15 -0.38", "Ga 54 (5 O) 2.73 0.28 -0.18", "In 17 (5 O) 2.74 0.01 -0.27", "Zn 70 (6 O, was 5 O) 3.01 -0.27 -0.04", "O 154 (Ga2Zn) 3.10 -0.29 -0.38", "O 145 (In2GaZn) 3.12 0.53 -0.01", "In 27 (6 O) 3.13 0.31 0.13", "O 117 (InGaZn2) 3.21 0.08 -0.46", "Ga 57 (4 O) 3.22 0.25 -0.20", "O 149 (InGaZn2) 3.51 -0.02 -0.23", "O 120 (In3Ga) 3.71 -0.11 -0.26", "Ga 41 (5 O) 3.76 0.14 -0.06", "O 73 (Ga2Zn) 3.84 -0.15 -0.21", "O 105 (Ga2Zn) 3.99 0.20 -0.10"]}, "initial-state_shifts_in_r²SCAN_of_the_cell's_101_O_other_than_a_hydroxyl's": {"mean_change_from_the_perfect_film_of_the_11_within_4_Å_eV": -0.24, "greatest_eV": {"here": 0.94, "at_the_same_sites_in_the_perfect_film": 1.36}, "number_over_+0.8_eV": {"here": 2, "at_the_same_sites_in_the_perfect_film": 2}}, "rough_addition_to_the_shifts_beside_the_defect_if_it_were_alone,_with_no_background_or_free_carriers,_as_a_point_charge_in_the_film's_calculated_static_permittivity_eV": -0.19, "mean_seconds_for_one_hole_on_16_vCPUs,_with_the_last_two_starting_from_r²SCAN's_orbitals": {"the start in PBEsol": 284, "r²SCAN": 393, "LAK": 570, "HSE06": 2886}, "run_times": ["r²SCAN ground state, with core levels and field gradients, in VASP, 2 runs (174 to 175 atoms): 703 to 884 s each on 16 vCPUs (Intel Xeon).", "single points with a core hole in r²SCAN, then LAK, then HSE06, in VASP, 3 runs (175 atoms): 3,875 to 4,319 s each on 16 vCPUs (AMD EPYC, Intel Xeon).", "LAK ground state, with core levels and field gradients, in VASP (175 atoms): 737 s on 16 vCPUs (AMD EPYC).", "HSE06 ground state, with core levels and field gradients, in VASP (175 atoms): 3,404 s on 16 vCPUs (AMD EPYC)."]}